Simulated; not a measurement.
{"formula": "LiSc2SnO", "space_group": "P4/mmm", "property": "Bader charges", "method": {"name": "r²SCAN, with Bader's analysis of the density", "program": "our DFT code", "known_error": "In our tests on over 100 crystals, our DFT code's and VASP's mean charges of an element differed by 0.01 e in the median, and by about 0.3 e at most, in perchlorates, where our DFT code's match a calculation with all the electrons."}, "notes": ["A Bader charge is not an oxidation state: in a salt it's usually smaller, and in an alloy it also counts how the atoms share the space.", "Our own script averages the atoms' charges, and gives any maximum of the density on a bond between two like atoms of a non-metal or metalloid to those atoms.", "Electrons between the atoms, as in an electride, count as an atom's unless the density has a maximum there.", "The values leave out spin–orbit coupling."], "values": {"mean_charges_e": {"Li": 0.87, "Sc": 1.49, "Sn": -2.27, "O": -1.58}, "mean_basin_volumes_Å3": {"Li": 3.4, "Sc": 11.7, "Sn": 40.2, "O": 14.1}}, "structure": {"cell": {"a": 4.383, "c": 4.223}, "sites": [["Li", "1a", 0, 0, 0], ["Sc", "2e", 0, 0.5, 0.5], ["Sn", "1c", 0.5, 0.5, 0], ["O", "1b", 0, 0, 0.5]], "relaxed_in": "r²SCAN", "starting_structure": "a calculated one from the Alexandria database"}, "ground_state": {"method": "r²SCAN", "program": "our DFT code", "energy_above_hull_meV_per_atom": 9, "magnetic_order": "none"}, "run_times": {"this_property": ["Our DFT code, r²SCAN single point with Bader charges (5 atoms, 1,024 k-points): 12 s on 4 vCPUs (Intel Xeon)."]}}